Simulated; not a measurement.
{"formula": "YSc2In3Se6", "space_group": "C2/m", "property": "Seebeck coefficient against doping and temperature", "of": {"carriers": "electrons"}, "method": {"name": "Boltzmann equation at a constant relaxation time, on r²SCAN's bands with spin–orbit coupling and without rVV10", "program": "The DFT code and BoltzTraP2 26.3.1", "known_error": "In our tests on 18 doped crystals with gaps under 1 eV in r²SCAN, it missed 76 measured coefficients by 24 μV/K in the median, and nine in ten by under 100."}, "notes": ["BoltzTraP2 interpolated the bands from 333 k-points that symmetry leaves distinct, and misses further points near the edges by about 2 meV.", "The undoped values hang on the gap, and the coefficient above all on the assumption that electrons and holes have the same relaxation time. At 300 K they hold only for a perfect crystal, since a real one's defects can outnumber so few carriers.", "Each mass is that of one parabolic band with as many electrons and the same conductivity or Seebeck coefficient. Those are of the electrons alone, and count the undoped crystal's own among them.", "The values without an axis are for grains of all orientations side by side. In so low a symmetry the axes are the conductivity's principal ones, which are found anew at each doping and temperature.", "While one sign of carrier conducts, the coefficient depends on how the relaxation time changes with energy, and not on its length. The second set of values has scattering in proportion to the density of states, which in doped crystals missed measurements by more, nearly always falling short, and sometimes had the wrong sign.", "Doping only moves the Fermi level in the static crystal's bands, which is crude at 10²¹ per cm³. Phonon drag and polarons are left out, and whether the crystal can be so doped or so heated isn't calculated."], "caution": "Some of these results are doubtful; see the notes after them.", "values": {"net_doping_per_cm3": [1e+18, 1e+19, 1e+20, 1e+21], "seebeck_coefficient_microvolt_per_K": {"300 K": [-645, -448, -257, -89], "600 K": [21, -493, -334, -146], "900 K": [158, -8, -352, -183]}, "seebeck_coefficient_with_scattering_by_density_of_states_microvolt_per_K": {"300 K": [-526, -334, -169, -51], "600 K": [408, 161, -254, -102], "900 K": [250, 291, 117, -129]}, "seebeck_coefficient_by_axis_microvolt_per_K": {"best conducting": {"300 K": [-638, -441, -265, -85], "600 K": [398, -513, -332, -139], "900 K": [286, 282, -360, -176]}, "second": {"300 K": [-658, -460, -252, -89], "600 K": [-230, -513, -332, -146], "900 K": [21, -193, -364, -182]}, "third": {"300 K": [-607, -412, -229, -124], "600 K": [-235, -266, -360, -194], "900 K": [18, -200, -249, -228]}}, "conductivity_over_relaxation_time_1e18_per_ohm_m_s": {"300 K": [0.028, 0.28, 2.8, 24], "600 K": [0.086, 0.24, 2.3, 20], "900 K": [0.8, 0.62, 1.9, 17]}, "conductivity_over_relaxation_time_by_axis_1e18_per_ohm_m_s": {"best conducting": {"300 K": [0.04, 0.4, 3.9, 35], "600 K": [0.1, 0.33, 3.2, 28], "900 K": [1.2, 0.73, 2.6, 23]}, "second": {"300 K": [0.039, 0.39, 3.9, 32], "600 K": [0.078, 0.32, 3.1, 28], "900 K": [0.58, 0.57, 2.6, 23]}, "third": {"300 K": [0.0056, 0.055, 0.49, 3.6], "600 K": [0.076, 0.058, 0.43, 4.2], "900 K": [0.57, 0.56, 0.52, 4.2]}}, "undoped_seebeck_coefficient_microvolt_per_K": {"300 K": 455, "600 K": 235, "900 K": 169}, "undoped_seebeck_coefficient_with_scattering_by_density_of_states_microvolt_per_K": {"300 K": 748, "600 K": 369, "900 K": 245}, "undoped_seebeck_coefficient_by_axis_microvolt_per_K": {"best conducting": {"300 K": 764, "600 K": 402, "900 K": 283}, "second": {"300 K": 102, "600 K": 49, "900 K": 44}, "third": {"300 K": 132, "600 K": 49, "900 K": 40}}, "undoped_conductivity_over_relaxation_time_1e18_per_ohm_m_s": {"300 K": 0.00048, "600 K": 0.11, "900 K": 0.84}, "undoped_conductivity_over_relaxation_time_by_axis_1e18_per_ohm_m_s": {"best conducting": {"300 K": 0.00075, "600 K": 0.18, "900 K": 1.3}, "second": {"300 K": 0.00034, "600 K": 0.081, "900 K": 0.6}, "third": {"300 K": 0.00034, "600 K": 0.079, "900 K": 0.58}}, "undoped_carriers_of_each_sign_per_cm3": {"300 K": 3100000000000000.0, "600 K": 8e+17, "900 K": 6.6e+18}, "fermi_level_above_the_conduction_band_bottom_eV": {"300 K": [-0.11, -0.05, 0.01, 0.11], "600 K": [-0.29, -0.18, -0.06, 0.08], "900 K": [-0.36, -0.32, -0.16, 0.04]}, "conductivity_mass_in_electron_masses": {"300 K": [1.0, 1.0, 1.0, 1.2], "600 K": [1.2, 1.2, 1.2, 1.4], "900 K": [1.5, 1.5, 1.5, 1.7]}, "seebeck_mass_in_electron_masses": {"300 K": [3.2, 3.3, 3.3, 3.1], "600 K": [3.1, 3.1, 3.1, 2.9], "900 K": [2.9, 2.9, 2.9, 2.8]}, "highest_power_factor_over_relaxation_time_1e10_W_per_m_K2_s": {"300 K": 24, "600 K": 44, "900 K": 57}, "doping_at_that_power_factor_per_cm3": {"300 K": 4e+20, "600 K": 7e+20, "900 K": 1e+21}, "seebeck_coefficient_at_that_power_factor_microvolt_per_K": {"300 K": -157, "600 K": -173, "900 K": -183}, "gap_of_these_bands_eV": 0.44}, "structure": {"cell": {"a": 6.879, "b": 11.895, "c": 7.959, "beta": 106.67}, "sites": [["Y", "2a", 0, 0, 0], ["Sc", "4g", 0, 0.3332, 0], ["In", "2d", 0, 0.5, 0.5], ["In", "4h", 0, 0.1625, 0.5], ["Se", "4i", 0.2799, 0, 0.7994], ["Se", "8j", 0.2414, 0.1733, 0.2053]], "relaxed_in": "r²SCAN+rVV10", "starting_structure": "a calculated one from the Alexandria database"}, "ground_state": {"method": "r²SCAN+rVV10", "program": "dft", "energy_above_hull_meV_per_atom": 40, "magnetic_order": "none"}, "notes_on_the_results": {"notes": ["The undoped crystal's own electrons and holes change the coefficient by 10 μV/K or more up to 10¹⁹ per cm³ at 600 K and up to 10²⁰ at 900 K, and the second set's often at heavier doping and lower temperature too. Those values, of which some even have their sign reversed, hang on the gap, and on giving electrons and holes the same relaxation time. r²SCAN usually makes a gap too narrow.", "The bands have a gap of 0.44 eV, against a gap of 0.46 eV without spin–orbit coupling.", "Within 0.3 eV of their bottom, the conduction bands have minima at the zone-boundary point k = (0, 1, 0.5) (one valley), at the zone-boundary point k = (0.5, 0.5, 0) (2 valleys, 0.02 eV higher), at the zone-boundary point k = (0.5, 0.5, −0.5) (2 valleys, 0.13 eV higher) and at a point near k = (0.65, 0.01, −0.02) (2 valleys, 0.27 eV higher). Here k is in the reciprocal axes of the conventional cell. Valleys with a barrier of under 15 meV between them count as one.", "The highest power factor is sought among the dopings of 10¹⁷ to 10²¹ per cm³ that give the coefficient the carriers' own sign, and leave the Fermi level within 0.5 eV of the gap. At 900 K it is still rising at one of those limits.", "The remaining notes are on the crystal's structure and ground state.", "In r²SCAN+rVV10, a gap as narrow as this crystal's is often half the real one, or less."]}, "run_times": {"this_property": ["r²SCAN single point (12 atoms, 30 k-points): 13 s on 4 vCPUs (AMD EPYC).", "r²SCAN single point (12 atoms, 160 k-points): 11 s on 16 vCPUs (AMD EPYC).", "r²SCAN single point with band energies, 2 runs (12 atoms, 84 k-points): 10 s (bands at 36 k-points) and 17 s (bands at 135 k-points) on 16 vCPUs (AMD EPYC).", "r²SCAN+SOC single point with band energies, 5 runs (12 atoms, 63 k-points): from 14 s (bands at 18 k-points) to 48 s (bands at 118 k-points) on 16 vCPUs, summing to 2.8 min.", "BoltzTraP2, band interpolation and Boltzmann transport (12 atoms, 9 bands, 333 irreducible k-points): 25 s on 4 vCPUs (AMD EPYC).", "BoltzTraP2, band interpolation and search for valleys (12 atoms, 9 bands, 333 irreducible k-points): 19 s on 4 vCPUs (AMD EPYC).", "Together these used 58 vCPU-minutes."]}}